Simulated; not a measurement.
{"formula": "Zn2Te3O8", "space_group": "C2/c", "property": "point defect", "of": {"defect": "interstitial Te"}, "method": {"name": "HSE06 supercell at one k-point, with the atoms held where r²SCAN left them after a search in PBEsol, and corrected for its size", "program": "VASP 6.6.1, with our DFT code for the band gap and the permittivities, and pydefect 0.10.1 for the correction", "known_error": "This sort of defect wasn't checked systematically, but donors' levels deeper than 0.1 eV were 0.3 eV from measured ones on average, and anion vacancies' 0.5 eV."}, "notes": ["Charges from +4 to −2 were calculated, in a supercell of 78 atoms whose images lie 10.0 Å apart. There, at one mean-value k-point, away from Γ, VASP relaxed 23 defect structures with PBEsol, and then, with r²SCAN, the best at each charge that the defect held. A relaxation stops, often at its first step in the second functional, once it is predicted to gain under 4 meV more in the first or 8 meV in the second, and that gain is counted. One that runs out of steps may have up to 50 meV left. The size correction (after Kumagai and Oba) uses a static permittivity of 10 to 29 by axis.", "The search stops at a charge of +4, though the defect has more electrons to lose. So a level may be missing where the Fermi level is low.", "Only its likeliest places were calculated, so a lower one may have been missed. Only the nearest neighbours are listed, so longer bonds may be left out.", "The remaining notes are on the crystal's structure and ground state.", "The gap in r²SCAN is typically 20 to 30% too narrow, by our tests."], "caution": "Some of these results are doubtful; see the notes after them.", "values": {"host_band_gap_eV": 4.75, "stable_charges": [4, 2, 0, -2], "further_charges_may_be_stable": true, "transition_levels": [{"charges": "+4/+2", "above_valence_band_eV": 1.77, "below_conduction_band_eV": 2.98}, {"charges": "+2/0", "above_valence_band_eV": 2.34, "below_conduction_band_eV": 2.41}, {"charges": "0/-2", "above_valence_band_eV": 3.3, "below_conduction_band_eV": 1.45}]}, "structure": {"cell": {"a": 12.696, "b": 5.192, "c": 11.833, "beta": 99.71}, "sites": [["Zn", "8f", 0.2275, 0.2197, 0.3427], ["Te", "4e", 0, 0.8664, 0.25], ["Te", "8f", 0.1368, 0.2035, 0.0534], ["O", "8f", 0.0815, 0.0908, 0.3545], ["O", "8f", 0.1133, 0.1037, 0.6411], ["O", "8f", 0.1971, 0.388, 0.1863], ["O", "8f", 0.2355, 0.5179, 0.4624]], "relaxed_in": "r²SCAN", "starting_structure": "a measured one from the Crystallography Open Database"}, "ground_state": {"method": "r²SCAN", "program": "our DFT code", "energy_above_hull_meV_per_atom": 0, "magnetic_order": "none"}, "notes_on_the_results": {"notes": ["VASP then ran HSE06 on seven of the defect's structures and on the perfect cell, with the atoms held. Those are the states that were stable in r²SCAN or might become so, and the hybrid hasn't tested any other charge. The valence-band top is the perfect cell's highest level, moved by r²SCAN's step from its k-point to the true top, and the gap of 4.8 eV is HSE06's by our DFT code. These values leave out spin–orbit coupling, which narrows the ground state's gap by 0.03 eV.", "As the Fermi level rises through the gap, the defect's charge goes from +4 to +2, then 0, then −2. (+4/+2) lies 1.77 eV above the valence-band top and 2.98 eV below the conduction-band bottom. It takes more than one electron at once (negative U), and there the charge +3 lies 0.66 eV higher. (+2/0) lies 2.34 eV above the valence-band top and 2.41 eV below the conduction-band bottom. It takes more than one electron at once (negative U), and there the charge +1 lies 0.20 eV higher. (0/−2) lies 3.30 eV above the valence-band top and 1.45 eV below the conduction-band bottom. It takes more than one electron at once, but there the charge −1 lies 0.02 eV higher, so near that a negative U isn't shown.", "Counting from the valence-band top, the study from r²SCAN's energies, in the same gap, has (+4/+2) at 1.64 eV; (+2/0) at 2.23 eV; (0/−1) at 3.11 eV; (−1/−2) at 3.15 eV.", "At a charge of +4, it has 4 O at 1.89 to 2.14 Å, and one O atom has moved 2.2 Å towards it. At a charge of +2, it has 2 O at 2.02 Å, and one O atom has moved 1.1 Å away from it. At a charge of 0, it has 1 O at 1.91 Å, and one O atom has moved 1.9 Å off its site. At a charge of −2, it has 1 Zn at 2.60 Å, 3 Te at 2.81 to 3.14 Å and 2 O at 2.82 to 2.96 Å, and one O atom has moved 1.2 Å away from it.", "At a charge of +4, HSE06 leaves a force of 0.9 eV/Å, net of any in the perfect cell, on an atom, so that state might gain up to some tenths of an eV by relaxing.", "HSE06 often makes so wide a gap too narrow, by a few tenths of an eV or, in the widest, by over 2 eV, so levels may lie further from one edge or both than is given, and one just inside the true gap may be missed."]}, "run_times": {"this_property": ["Our DFT code, r²SCAN single point (26 atoms, 24 k-points): 10 s on 4 vCPUs (AMD EPYC 9R45).", "Our DFT code, HSE06 single point with band energies (26 atoms, 16 k-points, bands at 4 k-points): 2.2 min on 16 vCPUs (AMD EPYC).", "Our DFT code, r²SCAN single point with band energies (26 atoms, 60 k-points, bands at 4 k-points): 21 s on 4 vCPUs (Intel Xeon 6975P-C).", "Our DFT code, r²SCAN DFPT Γ-point phonons, permittivity and Born charges with their ground state (26 atoms, 24 k-points, further k-points of its own for the field's response): 78 s on 16 vCPUs (Intel Xeon).", "pydefect, finite-size charge corrections, 31 runs: 2 to 4 s each on 4 vCPUs, summing to 82 s.", "Its runs, timed or not, include those on the perfect crystal, and the semilocal search for the defect's structures."]}}